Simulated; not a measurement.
{"formula": "CuNiMnS4", "space_group": "Imma", "property": "plasma frequency and Fermi velocity", "method": {"name": "r²SCAN", "program": "The DFT code and BoltzTraP2 26.3.1", "known_error": "In our tests on 28 metals, its plasma frequencies missed the measured ones by 13% in the median and were mostly too high, most of all in the magnets Fe and FeSn, at 1.7 and 2.6 times the measured."}, "notes": ["BoltzTraP2 interpolated the bands from 2744 irreducible k-points. The sums over the Fermi surface are at 300 K, without spin–orbit coupling. The plasma frequency is Drude's, unscreened. All electrons are taken to have one mean free path λ, which isn't calculated. Correlations that make electrons heavier are left out.", "These are the figures of the magnetic order that is given, and can change much with that order.", "The remaining notes are on the crystal's structure and ground state.", "Without a U, r²SCAN can turn an insulating sulfide or selenide with moments into a metal, as r²SCAN did GaV₄S₈ in our tests, though most such metals had no gap in HSE06 either.", "r²SCAN can give a metal moments that are too large, or that the real one lacks, and can choose the wrong order."], "structure": {"cell": {"a": 6.83, "b": 6.876, "c": 9.62}, "sites": [["Cu", "4e", 0, 0.25, 0.6225], ["Ni", "4a", 0, 0, 0], ["Mn", "4c", 0.25, 0.25, 0.25], ["S", "8h", 0, 0.0171, 0.2404], ["S", "8i", 0.2295, 0.25, 0.0094]], "relaxed_in": "r²SCAN", "starting_structure": "a calculated one from the Alexandria database"}, "values": {"plasma_frequency_eV": 1.79, "rms_fermi_velocity_1e5_m_per_s": 2.59, "resistivity_times_mean_free_path_1e-16_ohm_m2": 43.7, "lowest_plasma_frequency_eV": 1.65, "highest_plasma_frequency_eV": 2.04, "resistivity_times_mean_free_path_along_best_axis_1e-16_ohm_m2": 36.4, "resistivity_times_mean_free_path_along_worst_axis_1e-16_ohm_m2": 50.6, "spin_polarisation_of_current_percent": -89}, "ground_state": {"method": "r²SCAN", "program": "dft", "energy_above_hull_meV_per_atom": 2, "magnetic_order": "ferrimagnetic"}, "notes_on_the_results": {"notes": ["The plasma frequency is 2.04 eV along a, 1.65 along c and 1.65 along b, with a root mean square of 1.79.", "The resistivity times λ is 36.4 × 10⁻¹⁶ Ω m² along a, 46.8 along c and 50.6 along b, with a harmonic mean of 43.7.", "The mean plasma frequency is 0.41 eV for the majority spin and 1.74 eV for the minority spin, which add in squares. In these sums the two spins have 0.04 and 0.25 states per eV and atom, with root-mean-square velocities of 1.56 and 2.73 × 10⁵ m/s. With one relaxation time, the current's spin polarisation is 89%, in favour of the minority spin."]}, "run_times": {"this_property": ["r²SCAN single point with band energies, 17 runs (14 atoms, 384 k-points, spin-polarised): from 25 s (bands at 64 k-points) to 59 s (bands at 392 k-points) on 16 vCPUs (AMD EPYC), summing to 15 min.", "BoltzTraP2, band interpolation and Boltzmann transport, 5 runs (14 atoms): from 5 s (14 bands, 428 irreducible k-points) to 60 s (14 bands, 2,744 irreducible k-points) on 4 vCPUs (Intel Xeon), summing to 88 s.", "Together these used 4.1 vCPU-hours."]}}